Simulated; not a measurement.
{"formula": "RbCe2Br8", "space_group": "P-1", "property": "plasma frequency and Fermi velocity", "method": {"name": "r²SCAN+U (U = 1 eV on Ce)", "program": "The DFT code and BoltzTraP2 26.3.1", "known_error": "In our tests on 28 metals, its plasma frequencies missed the measured ones by 13% in the median and were mostly too high, most of all in the magnets Fe and FeSn, at 1.7 and 2.6 times the measured."}, "notes": ["BoltzTraP2 interpolated the bands from 716 irreducible k-points. The sums over the Fermi surface are at 300 K, without spin–orbit coupling. The plasma frequency is Drude's, unscreened. All electrons are taken to have one mean free path λ, which isn't calculated. Correlations that make electrons heavier are left out.", "These figures depend on the U, and this method can leave a real Mott insulator metallic.", "These are the figures of the magnetic order that is given, and can change much with that order.", "Where Ce's 4f states lie at the Fermi level, their correlation can make the real velocity and plasma frequency far lower.", "The remaining notes are on the crystal's structure and ground state.", "An order of f orbitals can distort a crystal far more here than it really does.", "r²SCAN+U can choose the wrong magnetic order, or give one to a crystal that really has none."], "caution": "Some of these results are doubtful; see the notes after them.", "structure": {"cell": {"a": 7.177, "b": 7.236, "c": 8.705, "alpha": 82.14, "beta": 73.81, "gamma": 77.93}, "sites": [["Rb", "1a", 0, 0, 0], ["Ce", "2i", 0.3209, 0.3078, 0.4424], ["Br", "2i", 0.0767, 0.6572, 0.3332], ["Br", "2i", 0.2762, 0.928, 0.6045], ["Br", "2i", 0.3172, 0.1752, 0.1629], ["Br", "2i", 0.4009, 0.4308, 0.7186]], "relaxed_in": "r²SCAN+U (U = 1 eV on Ce)", "starting_structure": "a guess, made by putting other elements into another crystal's structure, and relaxing or resizing it with learned potentials"}, "values": {"plasma_frequency_eV": 0.16, "rms_fermi_velocity_1e5_m_per_s": 0.19, "resistivity_times_mean_free_path_1e-16_ohm_m2": 423, "lowest_plasma_frequency_eV": 0.03, "highest_plasma_frequency_eV": 0.23, "resistivity_times_mean_free_path_along_best_axis_1e-16_ohm_m2": 208, "resistivity_times_mean_free_path_along_worst_axis_1e-16_ohm_m2": null, "spin_polarisation_of_current_percent": 100}, "ground_state": {"method": "r²SCAN+U", "program": "dft", "energy_above_hull_meV_per_atom": 49, "magnetic_order": "ferromagnetic", "kind_of_order_is_decided_in_this_method": false}, "notes_on_the_results": {"notes": ["The plasma frequency is 0.23 eV at 2° from [1−10], 0.15 at 2° from [110] and 0.03 normal to the ab plane, with a root mean square of 0.16.", "The resistivity times λ is 208 × 10⁻¹⁶ Ω m² along [1−10], 460 along [110] and 8400 normal to the ab plane, with a harmonic mean of 423. A product of over 999 isn't given as a value, since it is only rough, and the k-mesh's noise can make it far too low.", "The mean plasma frequency is 0.16 eV for the majority spin and 0.00 eV for the minority spin, which add in squares. In these sums the two spins have 1.01 and 0.00 states per eV and atom. With one relaxation time, the current's spin polarisation is 100%, in favour of the majority spin.", "A plasma frequency under 0.2 eV may be mostly the k-mesh's noise.", "The remaining notes are on the crystal's structure and ground state.", "The crystal's relaxation moved far from the starting structure.", "The crystal's relaxation began in space group C2/m with 11 atoms in the primitive cell, and didn't keep that symmetry.", "The magnetic order is undecided, since the lowest states are too close to rank with confidence.", "An earlier run with moments ended about 12 meV per atom below the ground state that is given, in a state of the electrons that the final runs didn't find again. So the crystal's energy is probably too high by about that, and the differences between its magnetic orders are in doubt.", "The ground state's Fermi level lies less than 0.1 eV above a gap of about 0.5 eV, with 1 electron between them for every 11 atoms, and less than 0.1 eV below a gap of about 1.0 eV, with 1 hole between them for every 11 atoms.", "The crystal comes out as a metal with its U, which suits insulators: a U favours moments, and an order of charges or orbitals that would open a gap can be missed."]}, "run_times": {"this_property": ["r²SCAN+U single point with band energies, 5 runs (11 atoms, 280 k-points, spin-polarised): from 3.5 min (bands at 101 k-points) to 7.0 min (bands at 716 k-points) on 16 vCPUs (Intel Xeon), summing to 27 min.", "BoltzTraP2, band interpolation and Boltzmann transport, 3 runs (11 atoms, 2 bands): from 2 s (101 irreducible k-points) to 3 s (716 irreducible k-points) on 4 vCPUs (AMD EPYC), summing to 7 s.", "Together these used 7.2 vCPU-hours."]}}